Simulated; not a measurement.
{"formula": "Ni3AuSi6", "space_group": "R-3m", "property": "optical response and colour of a metal", "method": {"name": "r²SCAN", "program": "dft", "known_error": "In our tests on 21 metals, its reflectance near 633 nm missed the measured one by 4 percentage points in the median, but by 19 to 28 in copper, TiN and AuAl₂, and in an earlier test by 38 in VN."}, "notes": ["The spectrum is that of independent particles, without local fields or spin–orbit coupling. The free electrons' damping isn't calculated, but taken as 0.1 eV. The transitions between bands are smeared by 0.1 eV, and their lifetimes, which would smooth peaks and dips, are left out.", "A reflectance is a flat surface's at normal incidence, and the colour is that of its mirror reflection in daylight. They and ε are means over polarisations. The film is free-standing and has that mean ε, and the sunlight is AM1.5G. The sphere is far smaller than the wavelength, and a value for a range is a mean over photon energy. The dip is the lowest clear local minimum from 390 to 750 nm, and its place is only rough.", "The lowest plasmon is taken as the first energy at which ε₁ rises through zero with an ε₂ under 2, or under 5 if that zero is sharp. The strongest peak of energy loss can lie far higher. Over 8 eV ε₁ often grazes zero, so the plasmon can be many eV wide, and another zero could have counted. Its energy hasn't been tested against measurement."], "structure": {"cell": {"a": 3.749, "c": 33.657}, "sites": [["Ni", "3a", 0, 0, 0], ["Ni", "6c", 0, 0, 0.4245], ["Au", "3b", 0, 0, 0.5], ["Si", "6c", 0, 0, 0.0697], ["Si", "6c", 0, 0, 0.2142], ["Si", "6c", 0, 0, 0.3574]], "relaxed_in": "r²SCAN", "starting_structure": "a calculated one from the Materials Project"}, "values": {"unscreened_plasma_energy_of_free_electrons_eV": 5.28, "least_unscreened_plasma_energy_over_polarisations_eV": 2.76, "polarisation_of_plasmon_and_onset": "across c", "lowest_plasmon_eV": 19.51, "interband_onset_eV": null, "reflectance_percent": {"450 nm": 48, "550 nm": 48, "633 nm": 50, "650 nm": 51}, "permittivity_at_633_nm": {"ε1": 6.9, "ε2": 20}, "dip_in_reflectance": {"wavelength_nm": 560, "reflectance_percent": 48}, "interband_ε2": {"0.5 eV": 17, "0.75 eV": 11, "1 eV": 15, "1.25 eV": 16, "1.5 eV": 18, "2 eV": 20, "3 eV": 20, "5 eV": 11}, "colour_CIELAB": {"L*": 75, "a*": 1, "b*": 0, "C*": 1}, "sunlight_absorbed_by_an_opaque_piece_percent": 45, "daylight_through_a_10_nm_film_percent": 22, "width_of_hyperbolic_range_eV": 0.19, "absorption_of_a_small_sphere_in_water_um2_per_um3": {"400 to 700 nm": 11, "700 to 1350 nm": 5.7}, "mean_interband_ε2_from_800_to_2500_nm": 15}, "ground_state": {"method": "r²SCAN", "program": "dft", "energy_above_hull_meV_per_atom": 0, "magnetic_order": "none"}, "notes_on_the_results": {"notes": ["The free electrons' plasma energy is 5.28 eV (6.2 across c and 2.8 along c). The plasmon is given for light polarised across c, where the crystal conducts best. That polarisation's ε₁ first rises through zero at 1.35 eV, but with an ε₂ of 17 that is too damped to count as a plasmon. The lowest zero that is sharp, or has little loss, is the plasmon at 19.51 eV.", "Up to 8 eV, the mean ε₂ of the transitions between bands has a local peak of 21 at 3.2 eV. For light polarised across c, the ε₂ of the transitions between bands is already over 1 at 0.3 eV, the lowest energy that is looked at, so no onset is given. A clear window, in which it stays under 1 just above the plasmon, is looked for only where the plasmon lies under 5 eV.", "At 633 nm, depending on the polarisation, it reflects 48% across c and 54% along c, a contrast of 6 points.", "The absorption of a small sphere of it in water has no strong, clear peak between 0.5 and 5 eV, but rises to 47 μm² per μm³ by 5 eV. The sphere's plasmon needs ε₁ near −3.5 and a small ε₂.", "From 0.75 eV to 0.94 eV the crystal is hyperbolic: ε₁ is negative for one polarisation and positive for another, and in both larger in size than ε₂. The loss matters least at 0.84 eV, where ε is −28 + 19i across c and 19 + 16i along c. Its lower end is set by the positive ε₁, where ε is 14 + 14i along c. Its upper end is set by the negative ε₁, where ε is −18 + 18i across c."]}, "run_times": {"this_property": ["r²SCAN single point with independent-particle optics (10 atoms, 432 k-points, 58 empty bands): 17 min on 4 vCPUs (Intel Xeon)."]}}